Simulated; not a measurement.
{"film": "Mo5Si3", "face": "Mo₅Si₃(110)", "precursor": "Mo(N(CH3)2)4", "co_reactants": ["Si2H6"], "about": "A calculated cycle of thermal atomic layer deposition (ALD), in growth on one face of the film itself, so it says nothing of nucleation on another material. Its values are calculated, and use a measurement only where they say so. The precursor and the process may never have been tried, and volatility wasn't calculated. * marks an adsorbed species, (g) a gas and (s) a solid. Formulas show which atoms are joined, and no multiple bonds.", "caveat": "In rev-vdW-DF2's tests of this slab with Cl, CO and an adatom, a finer k-mesh than the energies' moved an energy of adsorption by up to 0.01 eV (0.7%), a wider cell (where the site was the same) by 0.010 eV (0.5%), and more held layers by 0.11 eV (5.8%), where the percentages are of those energies' mean size.", "series": ["Thermal ALD on Mo₅Si₃(110) with Si2H6, in which the metal's precursor changes", "Thermal ALD on Mo₅Si₃(110) from Mo(N(CH3)2)4, in which the co-reactant changes", "Thermal ALD from Mo(N(CH3)2)4 and Si2H6, in which the film or its face changes"], "method": {"slab": "The slab was cut from the crystal at rev-vdW-DF2's lattice (a = 9.661, c = 4.905 Å), and is 6.8 Å thick, with its lowest 39% of atoms held and Si outermost. In rev-vdW-DF2 it had the lowest surface energy of 18 endings of 3 low-index faces that aren't polar, each in its smallest cell, at chemical potentials midway between those of the film's equilibria with its two neighbouring solids.", "dft": "Plane-wave PAW DFT in our DFT code. Each adsorbed fragment and each step was calculated alone on a slab about 11 to 14 Å wide. Learned potentials proposed poses and paths, and rev-vdW-DF2 gave the structures and the adsorbates' harmonic vibrations. r²SCAN+rVV10, optB88-vdW and RPBE are single points on those. optB88-vdW is close kin to rev-vdW-DF2, so their agreement shows little. RPBE has no dispersion, and can leave a molecule unbound on those structures, which acts as a false barrier to its landing, so its kinetics means little for bulky precursors.", "network": "The steps were listed by rule: the loss of each ligand, the scissions of small fragments, chosen transfers of H and of ligands, and the ways to volatile products. A step outside that list may be faster. A metal complex or silane that any of our cycles doses is taken only in the pose in which it lands, even where a step makes it on the face. Some have a form that is lower by 0.2 to about 2 eV, so such a step can be far too slow. A larger ligand breaks down only by the one or two routes that a rough search with the learned potential PET-MAD found easiest, and takes H in one order. That choice matters: for one Ru precursor, adding other cycles' carbon fragments cut the growth 7 to 600 times, and the precursor's own deposition thousands of times.", "rates": "Harmonic transition-state theory, on the adsorbates' own modes less a saddle's lowest, with those under 50 cm⁻¹ raised to that, and ideal gases with their full entropy. There's no tunnelling, and equivalent paths count once. Diffusion and a molecule's landing in its adsorbed state are assumed to have no barrier. An atom joins or leaves a solid, with no barrier, as a bare adatom. On a flat face a lone one usually lies well above the solid, so the last ligand may leave more easily at a real step or island. A metal atom can also do so with one of the face's O, as at a kink, and in a further run with one halogen. Either can give etching, which may or may not be real. Where DFT's layers of a compound film's own elements, or of Al or Zn, gather into islands, atoms also pass straight between those and the solids, which can speed etching as well as growth, though a step's values are a lone adatom's. Other atoms first have to leave theirs.", "simulation": "Our own mean-field rate equations, with 15 sites a nm² and nothing fitted to measurements, ran from the clean face for up to 100 cycles. Residues can go on building up for thousands, so even a growth that isn't marked as still changing may later fall, or stop. By-products never return, one with a metal, Si or B but no C or H leaves no faster than its vapour pressure in that functional allows (where it isn't also a reactant, and the calculated solids and 100 Pa of O2 can make it up; RPBE's is often many powers of ten above the others', and can give false etching), and the face keeps its structure. In a cycle, residues stay on top and block the face, and a solid that their chemical potentials favour is only noted. The precursor was also run by itself, on the steps that all its cycles on this face share, and once more with its metal's carbides, nitrides, oxides and phosphides free to grow and one atomic layer of the film within reach. Any carbon of its own can also become graphite, with no barrier, in a third such run, and in no other. In those three its own O, and its N except on a nitride, are crowded as its other fragments are. No other solid has a surface of its own, so the model can miss the growth of an oxide that ends a real window. The cycles ended sooner only where they repeated exactly, or were very slow to integrate. Any others are marked as still changing if their deposit varied by over 5% plus 0.005 atoms a nm² in the last 30, unless they swing. A swing's mean can depend on the time steps. The metal and each calculated compound of the film's two elements can grow, with no barrier to nucleation or to mixing, though a bare metal atom reaches a compound only through its pure solid, and one atomic layer of the earlier film can react in each cycle, or in the whole of a reactant's run by itself. Many windows rest on that depth. Si or B that nothing takes up stays adsorbed, so its dose limits itself by assumption. Bare foreign adatoms that are under 1e-20 a site name no solid, unless the face also holds islands of them, or bare carbon chains.", "crowding": "A fragment's binding weakens as in DFT's layers of it, or of one with the same two or more atoms other than H, and steeply beyond the densest, which a small cell can make too sharp for a large ligand. Any other, and NH3, is raised by the layer's spreading pressure times its van der Waals footprint, and if it's volatile by at most its binding. Any attraction in DFT's layers is left out, unless single atoms gather into islands. A gas with a calculated vapour pressure counts as volatile above 1e-4 Pa, a sharp switch that can itself start or stop the growth. Only this cycle's own layers lend their curves, so another cycle on this face may crowd the same fragment differently. A molecule that may lie on top of the layer takes almost no room, so one that evaporates slowly can pile up past a layer. A metal complex's saddle is raised as its reactants are, and any other by the mean of its two sides. There are no hydrogen bonds between unlike species, so NH3 and H2O are hindered too much. In 5678 of our rev-vdW-DF2 calculations of a fragment or a saddle in a layer of another, made after this rule was chosen, the mean rise was 0.52 eV, and 0.80 eV by this rule, whose mean error was 0.50 eV (77% of the rises' mean size). 40% of those layers were of O, CO, Cl or F, and 75% on pure metals. A full layer can jam, since a step's products need their whole size in it, which can give a false lack of growth. Growth can be very sensitive to those sizes: making one residue 7% smaller cut one cycle's a hundredfold, and giving fragments that differ only in H their own sizes, in place of one, moved some onsets by over 200 K, in several functionals alike. The model also assumes that H crowds only H, that bare metal atoms crowd only each other, that a co-reactant's own O, N, halogen, Si, B, Al or Zn species crowd only each other (but for O beside a halide or oxide precursor), and that all the rest crowd each other. In DFT's layers those groups do crowd each other. The assumption stands in for a real layer's defects and for reactions on top of it, so the groups' amounts can add up to more than a real face holds. One further run has a single group. Where a layer was calculated in two cells, and its lone fragment binds more strongly in the wider one than in the narrower, that gain is left out, as is any smaller repulsion."}, "checks_against_measurements": ["This model missed our pass mark against published processes (70% of each outcome right, and temperatures within 50 K, better than guessing their median and 75% in order). So did an earlier version, whose cases guided its changes. It ran at its own doses, on flat faces, and is fitted to no case, but wasn't built blind to any. Growth counted, self-limited or not, at any temperature that the paper tried, unless one foreign solid stayed favoured. The figures are rev-vdW-DF2's. Its new cases are too few for a pass. Of 6 processes that grew the metal, it grew it in 3, but all of those are just old cases with one more dose. In 6 that grew an oxide or a nitride, it grew no metal, but nothing else either. For 7 precursors, its temperatures of decomposition were a mean 219 K from the published ones (42% of the absolute temperature; +162 K with its sign), or 120 K (23%; +40 K) if their carbon can become graphite, against 85 K for guessing their median. Many of the published ones are only upper bounds, and one is disputed. On the old cases, which are no test of the changes, it grew the metal in 19 of the 24 that did (RPBE in 4, and rev-vdW-DF2 in 2 if every adsorbate crowds every other), and wrongly in 3 of the 11 that didn't. It was off by 78 K (16%; +58 K) in 18 lowest reported temperatures of growth, against 47 K for guessing, and by 267 K (50%; +255 K) in 8 of decomposition, or 126 K (24%; +37 K) with graphite, against 86 K. Temperatures outside 50 to 650 °C count as those ends, and without graphite 9 of the 15 precursors didn't decompose below 650 °C. Most of the processes that grew the metal burn the ligands of Ru, Rh or Ir, and none confirms the model's growth from a chloride, or of a silicide or an aluminide.", "The model also missed our pass mark on published processes for Co, Cu, Ni, Pt, W and four nitrides, with no silicide or aluminide among them. They were listed beforehand, but the model was then changed after runs on closely related cycles, and a few weren't calculated. In rev-vdW-DF2 it grew the metal in 13 of 15 that did (7 if every adsorbate crowds every other, and 4 in RPBE), though two of those were only a Cu precursor's own decomposition. The count stayed at 13 until more of nitrogen's steps were added, which made it 14, but that came after these results had been seen, so the gain is no test. It grew the metal in just 2 of 12 more that had been set aside as poorer tests. It grew a conducting nitride in 2 of 10 that did, and only from 450 °C. Of 28 that gave an oxide, another nitride or nothing, it wrongly grew the conductor in 11 (4 with that crowding), and nothing in 14. With O₂ or O₃ as the only co-reactant, all 12 processes of Co, Cu, Ni and W really gave oxides, but it gave the metal in 7. It was off by a mean 122 K (23% of the absolute temperature; +89 K with its sign) in 11 lowest reported temperatures of growth, most of all on the nitrides, against 79 K for guessing their median. In 11 temperatures of decomposition, many only bounds and none on Cu or Ni, it was off by 264 K (51%; +264 K), or 135 K (26%; +84 K) with graphite, against 66 K. Those figures count as 650 °C the 2 that didn't grow below that, and the 7 that didn't decompose (1 with graphite).", "Against the tabulated enthalpies of 26 whole reactions of 12 precursors (halides, carbonyls and RuO₄), for each molecule of precursor, the mean absolute error was 1.57 eV (47% of the mean size) in rev-vdW-DF2, 1.59 (47%) in r²SCAN+rVV10, 1.94 (57%) in optB88-vdW and 1.76 (52%) in RPBE. Every one was too far uphill in every method, so the methods' spread doesn't show this error. VASP repeated three of them in all but RPBE, and was a further 0.05 to 0.36 eV uphill (2% to 13% of the error). In rev-vdW-DF2, 93 differences between them of over 0.3 eV (5.1 on average) were 15% off, and 95% had the right sign. So rev-vdW-DF2 missed our pass mark (0.5 eV and 15%). For 3 that burn two precursors' ligands, the mean absolute error was 5.53 eV (8.9% of the mean size) in rev-vdW-DF2, 4.46 (7.1%) in r²SCAN+rVV10, 5.67 (9.1%) in optB88-vdW and 4.88 (7.8%) in RPBE. So rev-vdW-DF2 missed our pass mark (the same).", "Against 15 barriers of small molecules on Ru, Rh, Ir and NiAl, derived from measurements (three are those of functionals that match molecular beams, one of them RPBE), the mean absolute error was 0.41 eV (46% of the mean size) in rev-vdW-DF2, 0.50 (55%) in r²SCAN+rVV10, 0.35 (39%) in optB88-vdW and 0.16 (18%) in RPBE. On average rev-vdW-DF2 put the 7 from the gas 0.56 eV (77%) too low, the 5 splittings on the surface 0.29 eV (31%) too low and the 3 recombinations 0.28 eV (22%) too high. In rev-vdW-DF2, 29 differences between them of over 0.2 eV (0.87 on average) were 58% off, and 86% had the right sign. So rev-vdW-DF2 missed our pass mark (0.2 eV and 25%, with differences under 50% off and 85% right in sign). RPBE met it. Trends between faces are barely tested. No measured case had a halogen, a precursor or a large ligand, or was on Mo or a silicide.", "Against 9 binding energies of H, O and small molecules on Ru, Rh and Ir, derived from measurements, the mean absolute error was 0.33 eV (29% of the mean size) in rev-vdW-DF2, 0.49 (43%) in r²SCAN+rVV10, 0.33 (29%) in optB88-vdW and 0.29 (25%) in RPBE. In rev-vdW-DF2, all of them were too strong. RPBE's error is mostly that of NH₃ and two alkanes, which it binds too weakly or not at all. So rev-vdW-DF2 missed our pass mark (0.2 eV and 25%, with differences under 50% off and 85% right in sign). Trends between faces are barely tested. No measured case had a halogen, a precursor or a large ligand, or was on Mo or a compound."], "this_network": {"fragments": 59, "steps": {"with a saddle": 87, "with no saddle on their lowest proposed path": 2, "with an estimated top": 3, "dropped, since a fragment of theirs falls apart by itself": 1}, "layers": 16}, "how_steps_are_given": "All are for the bare face, and count from reactants that lie apart, so crowding changes them. A rate is the constant times each reactant's coverage, and a landing's is for one site at its dose's pressure. The lists of fastest steps rank only scissions, chosen transfers and desorption, and not additions or most other reverse steps, which may be faster.", "cycle": {"simulation": "rev-vdW-DF2's at 200 °C", "outcome": "unlimited growth, off the film's composition, with solid C favoured; the precursor by itself deposits more if its residues can form MoC", "its last cycle's balance for each Mo atom, to two figures, without traces but with side reactions, which an endless supply of gas can make huge": "Mo(N(CH3)2)4(g) + Si2H6(g) → MoSi2(s) + 3.8 CH3NCH2(g) + 0.098 C2H2(g) + 0.24 HCN(g) + 5.3 H2(g) + 0.069 SiH4(g)", "route": "One closed route along that cycle's net flows, for one unit of MoSi2. Others run beside it, so its net reaction needn't be the balance.", "net": {"reaction": "Mo(N(CH3)2)4(g) + Si2H6(g) → MoSi2(s) + 4 CH3NCH2(g) + 5 H2(g)", "electronic energy, and free energy at 200, 300 and 400 °C with each gas at 1 bar, in eV": {"rev-vdW-DF2": [1.3, -3.82, -4.73, -5.64], "r²SCAN+rVV10": [1.76, -3.37, -4.27, -5.19], "optB88-vdW": [1.86, -3.27, -4.18, -5.09], "RPBE": [0.82, -4.3, -5.21, -6.12]}, "by_other_methods": {"about": "Enthalpy at 298 K, partly from measurement. The gases and the solid's free atoms are in each method, in Gaussians, with rev-vdW-DF2's vibrations. It has no spin–orbit coupling, whose lowering of a heavy atom would put deposition further downhill. No rate or simulation uses it. Against the tabulated enthalpies of 12 reductions of gaseous halides and oxides by H₂, the mean absolute error was 0.46 eV (20% of the mean size) in ωB97M-V, 0.55 (23%) in ωB97M(2) and 0.35 (15%) in CCSD(T). So ωB97M-V missed our pass mark (0.5 eV and 15%). On the 26 reactions by which the slabs' methods were checked, the mean absolute error was 0.72 eV (21% of the mean size) in ωB97M-V, 0.85 (25%) in ωB97M(2) and 0.32 (9.4%) in CCSD(T). On the 3 that burn ligands, the mean absolute error was 1.68 eV (2.7% of the mean size) in ωB97M-V, 1.68 (2.7%) in ωB97M(2) and 0.32 (2.1%) in CCSD(T) (on the 1 that gave a value). No scored case had Rh or Ir.", "enthalpy_at_25_°C_eV": {"CCSD(T)": -0.19, "ωB97M-V": -0.02, "ωB97M(2)": 0.33}}}, "doses": [{"dose": "Mo(N(CH3)2)4", "sum": "Mo(N(CH3)2)4(g) + 2 Si* → MoSi2(s) + 4 CH3NCH2(g) + 2 H2(g)", "steps": [{"step": "Mo(N(CH3)2)4(g) → Mo(N(CH3)2)4*", "rev-vdW-DF2": [-2.48, 0.0, 3.7, 3.6, 3.6], "r²SCAN+rVV10": [-2.72, 0.0, 3.7, 3.6, 3.6], "optB88-vdW": [-2.58, 0.0, 3.7, 3.6, 3.6], "RPBE": [0.01, 0.01, -6.3, -6.0, -5.7]}, {"step": "Mo(N(CH3)2)4* → Mo(N(CH3)2)3* + N(CH3)2*", "note": "Its lowest proposed path had no saddle. Any further barrier is the height of a pose on that path over the lowest one.", "rev-vdW-DF2": [-1.63, 9.1, 9.6, 9.9], "r²SCAN+rVV10": [-1.6, 0.05, 11.4, 11.5, 11.6], "optB88-vdW": [-1.4, 0.32, 8.6, 9.2, 9.6], "RPBE": [-0.83, 0.44, 7.3, 8.1, 8.7], "log10_prefactor": 12.0}, {"step": "Mo(N(CH3)2)3* → Mo(N(CH3)2)2* + N(CH3)2*", "rev-vdW-DF2": [-1.16, 0.05, 11.4, 11.6, 11.7], "r²SCAN+rVV10": [-1.22, 0.02, 11.8, 11.9, 12.0], "optB88-vdW": [-1.21, 0.0, 12.0, 12.1, 12.1], "RPBE": [-1.48, 0.0, 13.0, 13.1, 13.1], "bonds_at_the_saddle": "Mo–N 2.68 Å", "log10_prefactor": 12.1}, {"step": "Mo(N(CH3)2)2* → Mo(CH3NCH2)(N(CH3)2)* + H*", "times": "4", "rev-vdW-DF2": [-0.5, 0.58, 7.9, 8.8, 9.4], "r²SCAN+rVV10": [-0.48, 0.65, 7.2, 8.2, 8.9], "optB88-vdW": [-0.49, 0.64, 7.3, 8.3, 9.0], "RPBE": [-0.46, 0.64, 7.3, 8.3, 9.0], "bonds_at_the_saddle": "C–H 1.59 Å", "log10_prefactor": 13.9}, {"step": "Mo(CH3NCH2)(N(CH3)2)* → Mo(N(CH3)2)* + CH3NCH2*", "times": "4", "rev-vdW-DF2": [-0.23, 2.5, 4.4, 5.7], "r²SCAN+rVV10": [-0.32, 1.04, 2.2, 4.1, 5.5], "optB88-vdW": [-0.23, 1.03, 2.3, 4.2, 5.6], "RPBE": [-0.38, 0.97, 2.9, 4.8, 6.0], "bonds_at_the_saddle": "Mo–N 2.66 Å", "log10_prefactor": 13.3}, {"step": "Mo(N(CH3)2)* → Mo* + N(CH3)2*", "rev-vdW-DF2": [0.37, 1.36, -2.0, 0.5, 2.2], "r²SCAN+rVV10": [0.41, 1.45, -3.0, -0.3, 1.6], "optB88-vdW": [0.38, 1.36, -2.1, 0.5, 2.2], "RPBE": [0.8, 1.55, -4.0, -1.2, 0.8], "bonds_at_the_saddle": "Mo–N 3.36 Å", "log10_prefactor": 12.5}, {"step": "Mo(N(CH3)2)* + N(CH3)2* → Mo(N(CH3)2)2*", "times": "3", "rev-vdW-DF2": [0.45, 0.98, 2.9, 4.7, 6.0], "r²SCAN+rVV10": [0.46, 1.01, 2.6, 4.5, 5.8], "optB88-vdW": [0.49, 0.96, 3.2, 5.0, 6.2], "RPBE": [0.73, 0.85, 4.4, 5.9, 7.0], "bonds_at_the_saddle": "Mo–N 3.44 Å", "log10_prefactor": 13.4}, {"step": "CH3NCH2* → CH3NCH2(g)", "times": "4", "rev-vdW-DF2": [2.3, 2.3, -5.1, -1.0, 1.9], "r²SCAN+rVV10": [2.45, 2.45, -6.7, -2.4, 0.7], "optB88-vdW": [2.28, 2.28, -4.9, -0.9, 2.0], "RPBE": [1.19, 1.19, 6.8, 8.8, 10.2], "log10_prefactor": 19.2}, {"step": "2 H* → H2*", "times": "2", "note": "Its top is the highest of several saddles.", "rev-vdW-DF2": [1.01, 1.18, 2.1, 4.3, 6.0], "r²SCAN+rVV10": [1.17, 1.29, 0.9, 3.4, 5.2], "optB88-vdW": [0.96, 1.14, 2.5, 4.7, 6.3], "RPBE": [0.86, 1.11, 2.8, 5.0, 6.5], "bonds_at_the_saddle": "H–H 0.76 Å", "log10_prefactor": 14.8}, {"step": "H2* → H2(g)", "times": "2", "rev-vdW-DF2": [0.06, 0.06, 11.4, 11.4, 11.3], "r²SCAN+rVV10": [0.05, 0.05, 11.5, 11.4, 11.4], "optB88-vdW": [0.07, 0.07, 11.3, 11.2, 11.2], "RPBE": [-0.01, 0.0, 12.2, 12.0, 11.8], "log10_prefactor": 11.9}, {"step": "Mo* → Mo(s)", "reaction_energy_eV": {"rev-vdW-DF2": -1.62, "r²SCAN+rVV10": -1.6, "optB88-vdW": -1.6, "RPBE": -1.41}}, {"step": "1/2 Mo(s) + Si* → 1/2 MoSi2(s)", "times": "2", "reaction_energy_eV": {"rev-vdW-DF2": -0.9, "r²SCAN+rVV10": -0.98, "optB88-vdW": -0.83, "RPBE": -0.88}}]}, {"dose": "Si2H6", "sum": "Si2H6(g) → 3 H2(g) + 2 Si*", "steps": [{"step": "Si2H6(g) → SiH3SiH2* + H*", "note": "No minimum was found for Si2H6*, whose pieces stand for it.", "rev-vdW-DF2": [-2.02, 0.0, 5.0, 5.0, 4.9], "r²SCAN+rVV10": [-2.23, 0.0, 5.0, 5.0, 4.9], "optB88-vdW": [-1.83, 0.0, 5.0, 5.0, 4.9], "RPBE": [0.0, 5.0, 5.0, 4.9]}, {"step": "SiH3SiH2* → SiH2* + SiH3*", "rev-vdW-DF2": [-0.72, 0.34, 9.3, 9.9, 10.3], "r²SCAN+rVV10": [-0.66, 0.38, 8.9, 9.5, 10.0], "optB88-vdW": [-0.79, 0.44, 8.2, 9.0, 9.5], "RPBE": [-0.7, 0.49, 7.6, 8.5, 9.1], "bonds_at_the_saddle": "Si–Si 3.86 Å", "log10_prefactor": 12.8}, {"step": "SiH3* → SiH2* + H*", "rev-vdW-DF2": [0.0, 0.61, 6.9, 7.9, 8.7], "r²SCAN+rVV10": [0.0, 0.59, 7.1, 8.1, 8.8], "optB88-vdW": [0.0, 0.64, 6.5, 7.6, 8.4], "RPBE": [0.01, 0.56, 7.4, 8.3, 9.0], "bonds_at_the_saddle": "Si–H 1.83 Å", "log10_prefactor": 13.3}, {"step": "SiH2* → SiH* + H*", "times": "2", "rev-vdW-DF2": [-0.3, 0.32, 9.5, 10.0, 10.4], "r²SCAN+rVV10": [-0.38, 0.19, 10.9, 11.2, 11.4], "optB88-vdW": [-0.24, 0.39, 8.8, 9.4, 9.9], "RPBE": [-0.25, 0.24, 10.3, 10.7, 10.9], "bonds_at_the_saddle": "Si–H 1.88 Å", "log10_prefactor": 12.8}, {"step": "SiH* → Si* + H*", "times": "2", "rev-vdW-DF2": [0.0, 0.35, 9.8, 10.4, 10.8], "r²SCAN+rVV10": [0.0, 0.4, 9.2, 9.9, 10.4], "optB88-vdW": [0.08, 0.36, 9.7, 10.3, 10.7], "RPBE": [-0.04, 0.26, 10.7, 11.2, 11.5], "bonds_at_the_saddle": "Si–H 2.01 Å", "log10_prefactor": 13.5}, {"step": "2 H* → H2*", "times": "3", "values": "as above"}, {"step": "H2* → H2(g)", "times": "3", "values": "as above"}]}]}, "competing_reactions": {"fastest_steps_of_each_reactant_and_ligand": {"Mo(N(CH3)2)4*": [{"step": "Mo(N(CH3)2)4* → Mo(N(CH3)2)3* + N(CH3)2*", "values": "as above"}, {"step": "Mo(N(CH3)2)4* → Mo(CH3NCH2)(N(CH3)2)3* + H*", "rev-vdW-DF2": [-0.48, 0.99, 4.1, 5.7, 6.8], "r²SCAN+rVV10": [-0.49, 1.07, 3.3, 5.0, 6.2], "optB88-vdW": [-0.29, 1.05, 3.5, 5.2, 6.4], "RPBE": [0.35, 1.17, 2.2, 4.1, 5.5], "bonds_at_the_saddle": "C–H 1.61 Å", "log10_prefactor": 14.4}, {"step": "Mo(N(CH3)2)4* → Mo(N(CH3)2)4(g)", "rev-vdW-DF2": [2.48, 2.48, -3.5, 0.8, 3.9], "r²SCAN+rVV10": [2.72, 2.72, -6.1, -1.3, 2.0], "optB88-vdW": [2.58, 2.58, -4.6, -0.1, 3.1], "RPBE": [-0.01, 0.0, 13.0, 13.1, 13.1], "log10_prefactor": 22.6}], "N(CH3)2*": [{"step": "N(CH3)2* → CH3NCH2* + H*", "rev-vdW-DF2": [-0.28, 1.46, -1.0, 1.5, 3.2], "r²SCAN+rVV10": [-0.34, 1.46, -1.1, 1.4, 3.2], "optB88-vdW": [-0.23, 1.58, -2.3, 0.4, 2.3], "RPBE": [-0.11, 1.4, -0.4, 2.0, 3.7], "bonds_at_the_saddle": "C–H 1.42 Å", "log10_prefactor": 14.3}]}, "the_precursor_alone": {"gases_given_off_less_taken_up_per_nm2": {"CH3NCH2(g)": 460, "H2(g)": 320, "Mo(N(CH3)2)4(g)": -130, "HCN(g)": 42, "C2H2(g)": 18, "C2H4(g)": 0.43}, "left_on_each_nm2": {"CHC*": 2.0, "CH*": 0.15, "C*": 0.15, "CN*": 0.14, "C2*": 0.11}, "one_of_its_routes": "Mo(N(CH3)2)4(g) → Mo(s) + 4 CH3NCH2(g) + 2 H2(g)", "steps": [{"step": "Mo(N(CH3)2)4(g) → Mo(N(CH3)2)4*", "values": "as above"}, {"step": "Mo(N(CH3)2)4* → Mo(N(CH3)2)3* + N(CH3)2*", "values": "as above"}, {"step": "Mo(N(CH3)2)3* → Mo(N(CH3)2)2* + N(CH3)2*", "values": "as above"}, {"step": "Mo(N(CH3)2)2* → Mo(CH3NCH2)(N(CH3)2)* + H*", "times": "4", "values": "as above"}, {"step": "Mo(CH3NCH2)(N(CH3)2)* → Mo(N(CH3)2)* + CH3NCH2*", "times": "4", "values": "as above"}, {"step": "Mo(N(CH3)2)* → Mo* + N(CH3)2*", "values": "as above"}, {"step": "Mo(N(CH3)2)* + N(CH3)2* → Mo(N(CH3)2)2*", "times": "3", "values": "as above"}, {"step": "CH3NCH2* → CH3NCH2(g)", "times": "4", "values": "as above"}, {"step": "2 H* → H2*", "times": "2", "values": "as above"}, {"step": "H2* → H2(g)", "times": "2", "values": "as above"}, {"step": "Mo* → Mo(s)", "values": "as above"}]}, "by_thermodynamics": {"Mo(N(CH3)2)4": {"reaction": "11/7 Mo5Si3(s) + Mo(N(CH3)2)4(g) → 6/7 MoSi2(s) + Si3N4(s) + 8 MoC(s) + 12 H2(g)", "electronic energy, and free energy at 200, 300 and 400 °C with each gas at 1 bar, in eV": {"rev-vdW-DF2": [-5.93, -13.85, -14.94, -16.07], "r²SCAN+rVV10": [-5.42, -13.34, -14.43, -15.56], "optB88-vdW": [-6.25, -14.17, -15.27, -16.4], "RPBE": [-1.61, -9.53, -10.62, -11.75]}}, "Si2H6": {"reaction": "2/7 Mo5Si3(s) + Si2H6(g) → 10/7 MoSi2(s) + 3 H2(g)", "electronic energy, and free energy at 200, 300 and 400 °C with each gas at 1 bar, in eV": {"rev-vdW-DF2": [-1.66, -2.59, -2.76, -2.93], "r²SCAN+rVV10": [-1.66, -2.59, -2.76, -2.93], "optB88-vdW": [-1.24, -2.17, -2.34, -2.52], "RPBE": [-1.24, -2.17, -2.34, -2.51]}}}, "decomposition_in_the_gas": {"method": "Single points in Gaussian bases in our DFT code, on PBE0-D3(BJ) structures, for the single steps that a search with the learned potential OrbMol-v2 found likeliest. Saddles have transition-state theory's rates, and bonds that break without one a ceiling, from rejoining at every collision. Surfaces, chains and routes of several steps aren't counted, and can be far faster. Against 5 measured rates of silanes' and aluminium alkyls' eliminations at high pressure, the rates were off by a mean factor of 18.1 in ωB97M-V, 19.8 in PBE0-D3(BJ) and 86.0 in r²SCAN-D4. So ωB97M-V missed our pass mark (tenfold, with differences under 50% off and 85% right in sign). No transition metal's rate was checked, nor the slowing at low pressure. These rates aren't in the simulation.", "Mo(N(CH3)2)4": {"fastest_at_400_°C": "Mo(N(CH3)2)4 → Mo(N(CH3)2)3(CH3N) + CH3", "log10 of a ceiling on the calculated channels' forward rate per second at 200, 300 and 400 °C": {"ωB97M-V": [-1.0, 2.5, 5.1], "PBE0-D3(BJ)": [0.7, 4.1, 6.2], "r²SCAN-D4": [4.8, 6.6, 6.8], "ωB97M(2)": [0.7, 4.1, 6.2]}}, "Si2H6": {"fastest_at_400_°C": "Si2H6 → SiH4 + SiH2", "doubts": ["Some of these results are doubtful; see the notes after them."], "log10 of the calculated channels' forward rate per second at 200, 300 and 400 °C": {"ωB97M-V": [-7.6, -3.8, -1.2], "PBE0-D3(BJ)": [-9.8, -5.4, -2.5], "r²SCAN-D4": [-9.9, -5.5, -2.6], "ωB97M(2)": [-8.0, -4.1, -1.5], "CCSD(T)": [-8.0, -4.1, -1.5]}, "notes_on_the_results": {"doubts": ["This molecule is one of the check's. At 327 °C and high pressure, ωB97M-V's rate for single molecules is 25 times too fast."]}}}}, "simulated_growth": {"about": "Simulated every 25 °C. Growth is the metal's atoms a nm² in the last cycle, and counts from 0.15. That deposit may then still be changing, by tenfold or more. What one reactant deposits otherwise is named at about that share, and etching is a net loss of the metal. Such rates assume an endless supply of gas. Self-limited growth needn't be saturated, since the cycle may clear the residues that stop a reactant by itself. A window is where growth is self-limited, the metal's share of the deposit is within 9 at.% of the film's, the precursor doesn't go on depositing with its residues, and no foreign solid is named. One is named only if it's favoured at the end of every dose (in unlimited growth, of the precursor's), among the elements and the incomplete set of compounds, nearly all binary, that were calculated. The face also has to hold over one atom a nm² of each of its foreign elements, even if only in whole ligands, so a solid may be favoured within a window too. Of several, the one that gains most for each of its atoms is named, though another may be more stable. All four functionals put every checked deposition from a halide, a carbonyl or RuO4 too far uphill, by about half of its enthalpy's mean size, so a lack of growth, or etching, may be false even where they agree.", "doubt": "Any metal from the precursor by itself grows at this compound face's rates, though it would soon cover the face, so such growth may be false. The precursor's carbon has no sink in the model's main runs, so any that stays shuts the face, and limits the growth by assumption. A lack of deposition by the precursor alone, or a window's upper end, is therefore no sign that it's stable.", "rev-vdW-DF2": {"Mo in a cycle": [0, 0.016, 0.26, 1.0, 10, 45, 130], "Si in a cycle": [0, 0.031, 0.51, 2.0, 20, 90, 250], "Mo from the precursor alone, with no sink for its carbon": [0, 0.005, 0.17, 0.97, 9.0, 44, 120], "the same if its residues can form solids": [0, 0.005, 0.21, 1.9, 19, 110, 470], "Mo from the precursor alone, if its residues can form solids, and its carbon graphite, with no barrier": [0, 0.005, 0.21, 1.9, 19, 110, 480], "C left in broken ligands by its first dose": [5.7, 0.22, 0.87, 3.6, 4.6, 4.7, 4.7], "at_175_°C_where_the_cycles_give_no_growth": {"left_on_each_nm2": {"Si*": 14, "Mo(N(CH3)2)*": 3.3, "CH*": 0.68, "Mo(CH3NCH2)*": 0.19}, "most_limiting_step": "Mo(N(CH3)2)* → Mo* + N(CH3)2*, in the dose and purge of Si2H6. Its barrier on the bare face is 1.36 eV. Made ten times faster both ways, it raises the growth a few cycles later from 0.1 to 0.32, the most of 17 tried that pile up no residue. It makes a bare adatom, which real growth may not need."}}, "r²SCAN+rVV10": {"°C": [100, 150, 200, 250, 300, 350, 400], "Mo in a cycle": [0, 0, 0.089, 0.39, 1.5, 28, 170], "Si in a cycle": [0, 0, 0.18, 0.78, 2.9, 56, 340], "Mo from the precursor alone, with no sink for its carbon": [0, 0, 0.032, 0.39, 1.6, 24, 170], "the same if its residues can form solids": [0, 0, 0.032, 0.67, 6.2, 46, 290], "Mo from the precursor alone, if its residues can form solids, and its carbon graphite, with no barrier": [0, 0, 0.032, 0.67, 6.2, 46, 290], "still_changing_in_the_last_cycle": "275 °C", "C left in broken ligands by its first dose": [3.7, 0.17, 0.078, 0.92, 4.3, 4.5, 4.5], "at_200_°C_where_the_cycles_give_no_growth": {"left_on_each_nm2": {"Si*": 14, "Mo(N(CH3)2)*": 3.6, "CH*": 0.58, "H*": 0.13}, "most_limiting_step": "Mo(N(CH3)2)* → Mo* + N(CH3)2*, in the dose and purge of Si2H6. Its barrier on the bare face is 1.45 eV. Made ten times faster both ways, it raises the growth a few cycles later from 0.088 to 0.51, the most of 17 tried that pile up no residue. It makes a bare adatom, which real growth may not need."}}, "optB88-vdW": {"°C": [100, 150, 200, 250, 300, 350, 400], "Mo in a cycle": [0, 0.015, 0.31, 0.56, 8.7, 58, 190], "Si in a cycle": [0, 0.03, 0.63, 1.1, 18, 120, 380], "Mo from the precursor alone, with no sink for its carbon": [0, 0, 0.18, 0.51, 6.7, 57, 190], "the same if its residues can form solids": [0, 0, 0.21, 0.58, 8.9, 80, 310], "Mo from the precursor alone, if its residues can form solids, and its carbon graphite, with no barrier": [0, 0, 0.21, 0.58, 8.9, 80, 310], "C left in broken ligands by its first dose": [4.8, 0.16, 0.62, 3.0, 4.2, 4.0, 3.7], "at_175_°C_where_the_cycles_give_no_growth": {"left_on_each_nm2": {"Si*": 14, "Mo(N(CH3)2)*": 3.5, "CH*": 0.33, "CN*": 0.2}, "most_limiting_step": "Mo(N(CH3)2)* → Mo* + N(CH3)2*, in the dose and purge of Si2H6. Its barrier on the bare face is 1.36 eV. Made ten times faster both ways, it raises the growth a few cycles later from 0.11 to 0.44, the most of 14 tried that pile up no residue. It makes a bare adatom, which real growth may not need."}}, "RPBE": {"°C": [100, 150, 200, 250, 300, 350, 400], "Mo in a cycle": [0, 0, 0, 0, 0, 0, 0], "Si in a cycle": [0, 0, 0, 0, 0, 0, 0], "Mo from the precursor alone, with no sink for its carbon": [0, 0, 0, 0, 0, 0, 0], "Mo from the precursor alone, if its residues can form solids, and its carbon graphite, with no barrier": [0, 0, 0, 0, 0, 0, 0], "C left in broken ligands by its first dose": [0, 0, 0, 0, 0, 0, 0], "at_400_°C_where_the_cycles_give_no_growth": {"left_on_each_nm2": {"Si*": 14}}}, "rev-vdW-DF2, if every adsorbate crowds every other": {"50 to 75 °C": "no growth of Mo5Si3", "100 to 125 °C": "no growth of Mo5Si3, with solid SiC favoured", "150 °C": "no growth of Mo5Si3, with solid Si3N4 favoured", "175 to 225 °C": "no growth of Mo5Si3", "250 °C": "no growth of Mo5Si3; the precursor by itself deposits more if its residues can form Mo2N", "275 °C": "no growth of Mo5Si3, with solid Si3N4 favoured; the precursor by itself deposits more if its residues can form Mo2N", "300 °C": "no growth of Mo5Si3; the precursor by itself deposits more if its residues can form Mo2C", "325 to 450 °C": "no growth of Mo5Si3", "475 to 500 °C": "no growth of Mo5Si3; the precursor by itself deposits more if its residues can form Mo2C", "525 to 575 °C": "no growth of Mo5Si3; the precursor by itself deposits more if its residues can form MoC", "600 to 650 °C": "no growth of Mo5Si3"}}, "one_simulated_cycle": {"about": "Only the largest amounts are given.", "doses": [{"dose": "Mo(N(CH3)2)4", "gases_given_off_less_taken_up": {"CH3NCH2(g)": 0.85, "H2(g)": 0.34, "Mo(N(CH3)2)4(g)": -0.26, "C2H2(g)": 0.025, "HCN(g)": 0.019}, "left_after_its_purge": {"Si*": 14, "CH*": 3.0, "Mo(N(CH3)2)*": 1.4, "CN*": 0.25, "N*": 0.16, "Mo(CH3NCH2)*": 0.1}, "change_in_solids": {"MoSi2(s)": 0.091}}, {"dose": "Si2H6", "gases_given_off_less_taken_up": {"H2(g)": 1.0, "CH3NCH2(g)": 0.11, "HCN(g)": 0.042, "SiH4(g)": 0.018}, "left_after_its_purge": {"Si*": 14, "CH*": 3.0, "Mo(N(CH3)2)*": 1.0, "Mo(CH3NCH2)*": 0.28, "CN*": 0.26, "N*": 0.16}, "change_in_solids": {"MoSi2(s)": 0.16}}]}, "simulated_window_up_to_400_°C": {"rev-vdW-DF2": "none", "r²SCAN+rVV10": "none", "optB88-vdW": "none", "RPBE": "none", "agreement": "No functional has one.", "rev-vdW-DF2, if every adsorbate crowds every other": "none"}}